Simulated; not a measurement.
{"material": "amorphous Zr₆₇B₂₂Nb₁₁", "nominal_atomic_percent": {"B": 22.0, "Nb": 11.0, "Zr": 67.0}, "how_its_cells_were_made": "The learned potential PET-MAD-S 1.6 cooled 6 melts of about 100 atoms (starting temperature 3900 to 4400 K) at 110 to 120 K/ps, with its pressure corrected to DFT's, to 45% of their starting temperature, and then to 300 K in a few ps. VASP, in r²SCAN at one k-point, without spin, then relaxed each glass's atoms and volume at 0 K. So fast a quench leaves more disorder than a real glass has, and the composition may really crystallise or unmix.", "cells": 6, "density": {"method": "The volume that VASP's r²SCAN gave after the learned potential's quench.", "known_error": "Against 31 measured amorphous metals it was 3% high on average, and its root-mean-square error in a change was 9%.", "g_per_cm3": 6.49}, "resistivity": {"method": "Calculated by the Kubo–Greenwood formula, in r²SCAN without spin, by our plane-wave PAW DFT code, at 500 eV on a shifted 3×3×3 mesh. The formula's delta function is broadened to a half-width of 0.1 eV at 1/e of its height. The cells' conductivities are averaged over the axes and then over the cells. The structure is VASP's relaxed one, with no thermal motion, so the temperature enters only by the Fermi function. Spin–orbit coupling, localisation beyond the cell, and a real sample's impurities, voids and surfaces are left out.", "known_error": "It narrowly missed our bar on 93 measured amorphous metals with under 40% of Mn, Fe and Co. It was about 10% low on average, and the root-mean-square error of the logarithm was 26% (32% among films), against 53% for one constant. By a split made afterwards, the 71 that are based on transition metals give 21% against 28%, with 83% of clearly different pairs in the right order, where our bar is 85%. All ten that measure over 300 µΩ cm came out at 0.4 to 0.7 of that. Only one of the 93 held nitrogen, and none was a boride or phosphide of an early transition metal.", "numerical_tests": "In tests on other cells, a 4×4×4 mesh moved seven resistivities by −2 to +7%. In PBEsol, 200 atoms moved three glasses' by about 1%, and raised a better conductor's by 19%. Our own sum on VASP's matrix elements agreed within 3% in three cells, in r²SCAN and PBEsol.", "cautions": ["Some of these results are doubtful; see the notes after them."], "at_300_k_microohm_cm": 169.0, "its_standard_error_over_the_cells": 2.0, "by_cell_microohm_cm": {"1": 166.0, "2": 175.0, "3": 168.0, "4": 162.0, "5": 172.0, "6": 171.0}, "at_other_broadenings_microohm_cm": {"0.05 eV": 173.0, "0.2 eV": 163.0, "0.4 eV": 155.0}, "notes_on_the_results": {"cautions": ["In cells 1, 2, 3 and 5, the program found no broadening at which the conductivity is level at 300 K.", "Among the checked alloys that were calculated at 100 to 200 µΩ cm, one constant did as well as this method (22%), so a small difference from another such alloy may not be real."]}}, "thermal_conductivity": {"method": "The electrons' part is from the same Kubo–Greenwood sums, in r²SCAN without spin, by our plane-wave PAW DFT code. The vibrations' part is by the harmonic theory of Allen and Feldman, in r²SCAN without spin, by our plane-wave PAW DFT code. That relaxed the atoms of cells 1 and 2 again, and found the force constants by perturbation theory, at 500 eV and Γ with the levels smeared by 0.2 eV. They were interpolated to 4×4×4 wavevectors, and the theory's delta function was given a standard deviation of 0.52 to 0.55 meV. The structure is frozen at every temperature. Anharmonicity and the long free paths of sound waves are left out.", "known_error": "It failed our check on 17 totals from laboratories, with a root-mean-square error of the logarithm of 44%, against 42% for a guess from one resistivity for all. Without one paper's three Fe–Sn films, whose values are indirect, those are 27 and 39%. By a split made afterwards, the seven non-magnetic ones, all bulk glasses of Zr or Pd, give 9 and 15%, but are too few to judge by. The electrons' part has the resistivity's error. In five non-magnetic glasses the vibrations' part was 0.4 to 0.8 of what the measured total leaves after the Wiedemann–Franz law. Only room temperature was compared.", "cautions": ["Some of these results are doubtful; see the notes after them."], "total_at_300_k_w_per_m_k": 4.98, "electrons_part_at_300_k_w_per_m_k": 4.4, "their_lorenz_number_v2_per_k2": 2.47e-08, "vibrations_part_at_300_k_w_per_m_k": 0.58, "total_by_temperature_w_per_m_k": {"100 K": 1.92, "150 K": 2.7, "200 K": 3.46, "250 K": 4.22, "300 K": 4.98, "400 K": 6.52, "500 K": 8.08, "600 K": 9.66}, "notes_on_the_results": {"cautions": ["In cell 1, some interpolated modes away from Γ are imaginary, and are left out."]}}, "thermopower": {"method": "The same Kubo–Greenwood sums, in r²SCAN without spin, by our plane-wave PAW DFT code.", "known_error": "It isn't converged in the mesh or the broadening, and halving or doubling that flipped its sign in about a third of 270 alloys. In three papers' nine glasses, eight of them based on Ca or Ga, its sign was right, and its root-mean-square error was 4 µV/K, against 6 for guessing zero. It didn't follow their changes with composition.", "at_300_k_microvolt_per_k": 2.6, "its_standard_error_over_the_cells": 2.0, "at_other_broadenings_microvolt_per_k": {"0.05 eV": 5.8, "0.2 eV": 1.2}}, "density_of_states": {"method": "Our sums over the same levels, in r²SCAN without spin, by our plane-wave PAW DFT code, each broadened by exp(−x²/s²) with s = 0.15 eV, and counting both spins.", "known_error": "It wasn't checked against measurements. A measured Sommerfeld coefficient is larger than the bare one, by the electrons' coupling to vibrations and spins.", "at_the_fermi_level_per_ev_and_atom": 0.85, "bare_sommerfeld_coefficient_mj_per_k2_and_mole_of_atoms": 2.0, "by_depth_below_the_fermi_level_per_ev_and_atom": {"0.5 eV": 1.03, "1 eV": 1.09, "1.5 eV": 1.03, "2 eV": 0.93, "2.5 eV": 0.77, "3 eV": 0.6, "3.5 eV": 0.47, "4 eV": 0.35, "4.5 eV": 0.18, "5 eV": 0.04, "5.5 eV": 0.13, "6 eV": 0.07, "6.5 eV": 0.07, "7 eV": 0.24, "7.5 eV": 0.1, "8 eV": 0.04}}, "thermodynamics": {"method": "Our harmonic sums over the modes of cells 1 and 2, in r²SCAN without spin, by our plane-wave PAW DFT code, at constant volume and with no part for electrons or spins.", "known_error": "They weren't checked against measurements. They leave out anharmonicity, expansion, the glass transition and the configurational entropy.", "heat_capacity_j_per_g_k": {"100 K": 0.195, "150 K": 0.244, "200 K": 0.273, "250 K": 0.291, "300 K": 0.302, "400 K": 0.316, "500 K": 0.323, "600 K": 0.328}, "vibrational_entropy_at_300_k_j_per_k_and_mole_of_atoms": 31.8, "zero_point_energy_mev_per_atom": 39.4}, "run_times": ["r²SCAN ground state and Kubo–Greenwood sums in our DFT code, 6 runs (97 to 103 atoms): 258 to 308 s each on 16 vCPUs (AMD EPYC).", "r²SCAN relaxation, perturbation theory and Allen–Feldman sums in our DFT code, 2 runs (97 to 103 atoms): 719 to 2,952 s each on 16 vCPUs (AMD EPYC)."]}